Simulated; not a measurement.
{"material": "Cu(001) on B-ended ScB₂(0001) (aluminium diboride structure)", "family": "metal films on borides", "design": {"metal": "Cu(001)", "substrate": "ScB2(0001):B"}, "interface": "Cu(001) on B-ended ScB₂(0001) (aluminium diboride structure)", "metal_structure": "fcc", "model": "A clean film on a clean face, at 0 K. It is strained to a common cell with at least six of its atoms to a layer, and never to a smaller one or a multiple of that, even where the two lattices match, so it usually meets the face at many different sites. The work of adhesion is the work to part them, or twice the metal's surface energy if that is less. The contact angle follows from it by the Young–Dupré equation.", "method": "r²SCAN+rVV10 with PAW at 450 eV, in the DFT code. The learned potential PET-MAD searched for the face's reconstruction and the film's placing, and DFT relaxed the lowest that it found, with the ceramic's lower half held and the film's outer layers rigid. There is no dipole correction. Each material's crystal and surface energy, and an insulator's band edges, were calculated once beforehand, and aren't among this design's timed runs.", "check_against_measurements": {"summary": "The work of adhesion was compared with published wetting, mostly read at second hand (Samsonov 1973, Passerone 2006 and 2007, and others). Nearly all is of liquid drops, whose works were divided by 0.78, the median ratio of the liquids' measured tensions to the calculated surface energies. On 18 pairs, changes were 1.21 J/m² off, against 1.36 for predicting none. All 18 were calculated to wet fully, though 13 were measured at over 90°, perhaps on oxidised faces. Each value is then twice the metal's surface energy, whatever the substrate. With one disputed pair, Cu on TiB₂, the method is no better than predicting no change. The height is unchecked. Those pairs are all on TiB₂, ZrB₂ and HfB₂, so the other borides are unchecked, as are films of Sb, Bi and compounds.", "properties": {"work of adhesion": {"bar": "missed, with an error in a change of 1.21 J/m² where at most 0.45 was allowed, and 55% of signs right where 80% were needed", "least_change_taken_as_resolved": "1.3 J/m²"}}}, "known_limit": "The work to part is the strained film's, while the metal's surface energy is the unstrained one. The contact angle, the cap on the work of adhesion and any interface energy therefore mix the two, and may be biased where the strain changes the film's area by over 5%, as it does in this cell. The size of that bias wasn't calculated.", "warnings": ["This face's ending names its highest atoms, or an ionic crystal's highest cation, which needn't make up its whole outer plane."], "work_of_adhesion_J_per_m2": 4.04, "work_to_part_J_per_m2": 4.24, "work_to_part_before_sides_relax_J_per_m2": 4.46, "work_to_part_by_PET_MAD_J_per_m2": 3.82, "given_back_as_sides_relax_J_per_m2": {"film": 0.14, "ceramic": 0.09}, "contact_angle_degrees": 0, "metal_surface_energy_J_per_m2": 2.02, "ceramic_surface_energy_mean_of_both_faces_J_per_m2": 3.67, "first_layer_above_highest_ceramic_atom_angstrom": 1.76, "first_layer_to_nearest_ceramic_atom": {"Cu–B": {"least_angstrom": 2.03, "mean_angstrom": 2.1, "film_atoms": 16, "film_atoms_near_the_least": 16, "near_means_within_angstrom": 0.35}, "Cu–Sc": {"least_angstrom": 3.19, "mean_angstrom": 3.68, "film_atoms": 16, "film_atoms_near_the_least": 5, "near_means_within_angstrom": 0.35}}, "in_the_top_angstrom_of_a_cell_of_the_bare_face": "2 B", "area_angstrom2": 93.9, "film_principal_strains": [-0.0223, -0.0533], "angle_as_laid_between_film_shortest_in_plane_bond_and_face_shortest_repeat_degrees": 4.0, "k_mesh": [5, 2, 1], "crystals": ["ScB₂ is indexed in P6/mmm, with a = 3.139 Å, c = 3.518 Å, as DFT relaxed it. It started from the Crystallography Open Database's entry 1510831, which PET-MAD relaxed first."], "structure_relaxed_by_PET_MAD": {"cell_angstrom": [[4.709, 2.719, 0.0], [-10.988, 13.594, 0.0], [0.0, 0.0, 27.195]], "elements": ["B", "B", "B", "B", "B", "B", "B", "B", "B", "B", "B", "B", "B", "B", "B", "B", "B", "B", "B", "B", "B", "B", "Sc", "Sc", "Sc", "Sc", "Sc", "Sc", "Sc", "Sc", "Sc", "Sc", "Sc", "B", "B", "B", "B", "B", "B", "B", "B", "B", "B", "B", "B", "B", "B", "B", "B", "B", "B", "B", "B", "B", "B", "Sc", "Sc", "Sc", "Sc", "Sc", "Sc", "Sc", "Sc", "Sc", "Sc", "Sc", "B", "B", "B", "B", "B", "B", "B", "B", "B", "B", "B", "B", "B", "B", "B", "B", "B", "B", "B", "B", "B", "B", "Sc", "Sc", "Sc", "Sc", "Sc", "Sc", "Sc", "Sc", "Sc", "Sc", "Sc", "Cu", "Cu", "Cu", "Cu", "Cu", "Cu", "Cu", "Cu", "Cu", "Cu", "Cu", "Cu", "Cu", "Cu", "Cu", "Cu", "Cu", "Cu", "Cu", "Cu", "Cu", "Cu", "Cu", "Cu", "Cu", "Cu", "Cu", "Cu", "Cu", "Cu", "Cu", "Cu", "Cu", "Cu", "Cu", "Cu", "Cu", "Cu", "Cu", "Cu", "Cu", "Cu", "Cu", "Cu", "Cu", "Cu", "Cu", "Cu", "Cu", "Cu", "Cu", "Cu", "Cu", "Cu", "Cu", "Cu", "Cu", "Cu", "Cu", "Cu", "Cu", "Cu", "Cu", "Cu"], "positions_angstrom": [[-7.865, 11.787, 14.252], [-6.317, 9.06, 14.327], [-4.711, 11.776, 14.328], [-4.74, 6.333, 14.283], [-3.207, 9.083, 14.244], [1.601, 6.365, 14.225], [-1.532, 6.346, 14.314], [3.168, 3.605, 14.253], [0.024, 3.615, 14.189], [-6.276, 14.506, 14.259], [1.616, 0.906, 14.252], [-6.317, 12.702, 14.263], [-4.747, 9.971, 14.198], [-7.868, 9.988, 14.236], [-3.16, 7.259, 14.31], [-1.621, 9.945, 14.264], [-1.52, 4.512, 14.258], [0.033, 7.245, 14.208], [0.032, 1.808, 14.317], [1.586, 4.539, 14.347], [-9.417, 12.693, 14.3], [3.174, 1.8, 14.23], [-7.846, 13.593, 12.532], [-6.292, 10.879, 12.564], [-4.722, 13.598, 12.564], [-4.74, 8.148, 12.553], [-3.159, 10.884, 12.543], [-3.119, 5.452, 12.57], [-1.588, 8.153, 12.576], [-1.553, 2.71, 12.552], [0.022, 5.438, 12.537], [4.732, 2.724, 12.55], [1.591, 2.723, 12.566], [-7.849, 11.777, 10.765], [-6.285, 9.061, 10.767], [-4.715, 11.78, 10.764], [-4.711, 6.339, 10.77], [-3.144, 9.059, 10.77], [1.578, 6.344, 10.768], [-1.566, 6.343, 10.768], [3.148, 3.622, 10.763], [0.01, 3.622, 10.765], [-6.275, 14.499, 10.764], [1.575, 0.906, 10.763], [-6.279, 12.685, 10.764], [-4.717, 9.966, 10.768], [-7.855, 9.968, 10.767], [-3.143, 7.249, 10.77], [-1.576, 9.964, 10.77], [-1.564, 4.529, 10.768], [0.003, 7.251, 10.771], [0.009, 1.812, 10.764], [1.579, 4.528, 10.764], [-9.416, 12.685, 10.764], [3.144, 1.813, 10.765], [-7.849, 13.594, 9.002], [-6.279, 10.875, 9.002], [-4.709, 13.594, 9.002], [-4.709, 8.156, 9.002], [-3.139, 10.875, 9.002], [-3.139, 5.438, 9.002], [-1.57, 8.156, 9.002], [-1.57, 2.719, 9.002], [0.0, 5.438, 9.002], [0.0, 0.0, 9.002], [1.57, 2.719, 9.002], [-7.848, 11.782, 7.219], [-6.278, 9.063, 7.219], [-4.709, 11.782, 7.219], [-4.709, 6.344, 7.219], [-3.139, 9.063, 7.219], [1.57, 6.344, 7.219], [-1.569, 6.344, 7.219], [3.14, 3.625, 7.219], [0.0, 3.625, 7.219], [-6.278, 14.501, 7.219], [1.57, 0.907, 7.219], [-6.279, 12.688, 7.218], [-4.71, 9.969, 7.218], [-7.849, 9.969, 7.218], [-3.14, 7.25, 7.218], [-1.57, 9.969, 7.218], [-1.57, 4.531, 7.218], [-0.001, 7.25, 7.218], [-0.001, 1.812, 7.218], [1.569, 4.531, 7.218], [-9.419, 12.688, 7.218], [3.139, 1.812, 7.218], [-7.849, 13.594, 5.5], [-6.279, 10.875, 5.5], [-4.709, 13.594, 5.5], [-4.709, 8.156, 5.5], [-3.139, 10.875, 5.5], [-3.139, 5.437, 5.5], [-1.57, 8.156, 5.5], [-1.57, 2.718, 5.5], [0.0, 5.437, 5.5], [-6.279, 16.313, 5.5], [1.57, 2.718, 5.5], [4.66, 6.634, 16.193], [3.438, 4.483, 16.131], [6.589, 5.281, 15.782], [2.708, 7.954, 16.15], [1.472, 5.829, 16.205], [0.769, 9.299, 16.211], [4.225, 9.888, 16.185], [0.334, 12.574, 16.196], [-1.18, 10.646, 16.174], [2.288, 11.238, 16.064], [-1.647, 13.872, 15.792], [-3.165, 11.972, 16.158], [-3.577, 15.334, 16.157], [-0.396, 16.142, 15.881], [-5.579, 16.684, 16.059], [-2.414, 17.49, 16.181], [6.424, 6.851, 18.003], [5.068, 4.834, 17.978], [3.674, 2.807, 18.018], [4.457, 8.239, 18.072], [3.087, 6.189, 18.055], [2.497, 9.606, 18.032], [1.127, 7.56, 18.056], [1.908, 13.001, 18.052], [0.536, 10.959, 18.062], [-0.852, 8.915, 18.039], [-0.078, 14.362, 17.977], [-1.431, 12.337, 18.001], [-1.997, 15.718, 17.99], [-3.389, 13.675, 17.997], [-3.985, 17.073, 18.017], [-5.348, 15.028, 17.981], [4.753, 6.541, 19.915], [3.379, 4.502, 19.915], [6.715, 5.181, 19.915], [2.79, 7.9, 19.915], [1.417, 5.861, 19.915], [0.828, 9.26, 19.915], [4.164, 9.939, 19.915], [0.24, 12.658, 19.915], [-1.134, 10.619, 19.915], [2.202, 11.299, 19.915], [-1.722, 14.018, 19.915], [-3.096, 11.978, 19.915], [-3.685, 15.377, 19.915], [-0.349, 16.057, 19.915], [-5.647, 16.736, 19.915], [-2.311, 17.416, 19.915], [6.42, 6.881, 21.695], [5.047, 4.842, 21.695], [3.674, 2.802, 21.695], [4.458, 8.24, 21.695], [3.085, 6.201, 21.695], [2.496, 9.6, 21.695], [1.123, 7.56, 21.695], [1.908, 12.998, 21.695], [0.534, 10.959, 21.695], [-0.839, 8.92, 21.695], [-0.055, 14.358, 21.695], [-1.428, 12.318, 21.695], [-2.017, 15.717, 21.695], [-3.39, 13.678, 21.695], [-3.979, 17.076, 21.695], [-5.352, 15.037, 21.695]]}, "structure_relaxed_by_DFT": {"cell_angstrom": [[4.709, 2.719, 0.0], [-10.988, 13.594, 0.0], [0.0, 0.0, 27.195]], "elements": ["B", "B", "B", "B", "B", "B", "B", "B", "B", "B", "B", "B", "B", "B", "B", "B", "B", "B", "B", "B", "B", "B", "Sc", "Sc", "Sc", "Sc", "Sc", "Sc", "Sc", "Sc", "Sc", "Sc", "Sc", "B", "B", "B", "B", "B", "B", "B", "B", "B", "B", "B", "B", "B", "B", "B", "B", "B", "B", "B", "B", "B", "B", "Sc", "Sc", "Sc", "Sc", "Sc", "Sc", "Sc", "Sc", "Sc", "Sc", "Sc", "B", "B", "B", "B", "B", "B", "B", "B", "B", "B", "B", "B", "B", "B", "B", "B", "B", "B", "B", "B", "B", "B", "Sc", "Sc", "Sc", "Sc", "Sc", "Sc", "Sc", "Sc", "Sc", "Sc", "Sc", "Cu", "Cu", "Cu", "Cu", "Cu", "Cu", "Cu", "Cu", "Cu", "Cu", "Cu", "Cu", "Cu", "Cu", "Cu", "Cu", "Cu", "Cu", "Cu", "Cu", "Cu", "Cu", "Cu", "Cu", "Cu", "Cu", "Cu", "Cu", "Cu", "Cu", "Cu", "Cu", "Cu", "Cu", "Cu", "Cu", "Cu", "Cu", "Cu", "Cu", "Cu", "Cu", "Cu", "Cu", "Cu", "Cu", "Cu", "Cu", "Cu", "Cu", "Cu", "Cu", "Cu", "Cu", "Cu", "Cu", "Cu", "Cu", "Cu", "Cu", "Cu", "Cu", "Cu", "Cu"], "positions_angstrom": [[-7.86, 11.787, 14.172], [-6.327, 9.08, 14.242], [-4.731, 11.802, 14.231], [-4.741, 6.347, 14.214], [-3.209, 9.088, 14.188], [1.597, 6.36, 14.18], [-1.544, 6.35, 14.249], [3.169, 3.6, 14.178], [0.035, 3.604, 14.153], [-6.273, 14.501, 14.203], [1.609, 0.906, 14.173], [-6.302, 12.696, 14.185], [-4.76, 9.988, 14.162], [-7.874, 9.997, 14.166], [-3.164, 7.263, 14.236], [-1.624, 9.96, 14.2], [-1.523, 4.515, 14.201], [0.02, 7.25, 14.158], [0.04, 1.793, 14.23], [1.598, 4.521, 14.272], [-9.411, 12.686, 14.225], [3.171, 1.803, 14.169], [-7.844, 13.593, 12.51], [-6.295, 10.881, 12.53], [-4.722, 13.603, 12.531], [-4.74, 8.163, 12.536], [-3.166, 10.885, 12.523], [-3.125, 5.443, 12.557], [-1.593, 8.16, 12.562], [-1.55, 2.712, 12.539], [0.02, 5.432, 12.525], [4.729, 2.711, 12.527], [1.59, 2.715, 12.535], [-7.851, 11.781, 10.75], [-6.289, 9.063, 10.751], [-4.717, 11.783, 10.745], [-4.713, 6.344, 10.764], [-3.147, 9.061, 10.76], [1.574, 6.346, 10.762], [-1.571, 6.347, 10.761], [3.146, 3.627, 10.755], [0.007, 3.624, 10.763], [-6.277, 14.501, 10.751], [1.572, 0.907, 10.748], [-6.28, 12.688, 10.744], [-4.718, 9.97, 10.76], [-7.856, 9.97, 10.754], [-3.143, 7.25, 10.762], [-1.576, 9.968, 10.76], [-1.565, 4.533, 10.76], [0.0, 7.254, 10.767], [0.006, 1.813, 10.75], [1.579, 4.532, 10.75], [-9.417, 12.689, 10.747], [3.144, 1.815, 10.752], [-7.849, 13.594, 9.002], [-6.279, 10.875, 9.002], [-4.709, 13.594, 9.002], [-4.709, 8.156, 9.002], [-3.139, 10.875, 9.002], [-3.139, 5.438, 9.002], [-1.57, 8.156, 9.002], [-1.57, 2.719, 9.002], [0.0, 5.438, 9.002], [0.0, 0.0, 9.002], [1.57, 2.719, 9.002], [-7.848, 11.782, 7.219], [-6.278, 9.063, 7.219], [-4.709, 11.782, 7.219], [-4.709, 6.344, 7.219], [-3.139, 9.063, 7.219], [1.57, 6.344, 7.219], [-1.569, 6.344, 7.219], [3.14, 3.625, 7.219], [0.0, 3.625, 7.219], [-6.278, 14.501, 7.219], [1.57, 0.907, 7.219], [-6.279, 12.688, 7.218], [-4.71, 9.969, 7.218], [-7.849, 9.969, 7.218], [-3.14, 7.25, 7.218], [-1.57, 9.969, 7.218], [-1.57, 4.531, 7.218], [-0.001, 7.25, 7.218], [-0.001, 1.812, 7.218], [1.569, 4.531, 7.218], [-9.419, 12.688, 7.218], [3.139, 1.812, 7.218], [-7.849, 13.594, 5.5], [-6.279, 10.875, 5.5], [-4.709, 13.594, 5.5], [-4.709, 8.156, 5.5], [-3.139, 10.875, 5.5], [-3.139, 5.437, 5.5], [-1.57, 8.156, 5.5], [-1.57, 2.718, 5.5], [0.0, 5.437, 5.5], [-6.279, 16.313, 5.5], [1.57, 2.718, 5.5], [4.641, 6.642, 16.155], [3.448, 4.476, 16.059], [6.548, 5.289, 15.716], [2.669, 7.946, 16.085], [1.483, 5.806, 16.151], [0.757, 9.311, 16.148], [4.243, 9.86, 16.143], [0.361, 12.554, 16.156], [-1.18, 10.668, 16.107], [2.34, 11.228, 15.986], [-1.624, 13.833, 15.717], [-3.186, 11.968, 16.086], [-3.557, 15.323, 16.088], [-0.423, 16.142, 15.856], [-5.582, 16.654, 15.98], [-2.444, 17.496, 16.13], [6.422, 6.845, 17.938], [5.06, 4.828, 17.912], [3.671, 2.804, 17.957], [4.452, 8.233, 18.017], [3.081, 6.187, 17.996], [2.498, 9.603, 17.96], [1.12, 7.557, 17.995], [1.915, 13.004, 17.991], [0.545, 10.959, 18.004], [-0.849, 8.919, 17.972], [-0.081, 14.363, 17.91], [-1.429, 12.335, 17.935], [-2.001, 15.715, 17.933], [-3.386, 13.67, 17.932], [-3.996, 17.071, 17.957], [-5.348, 15.024, 17.917], [4.753, 6.538, 19.84], [3.379, 4.499, 19.84], [6.715, 5.179, 19.84], [2.791, 7.898, 19.84], [1.417, 5.858, 19.84], [0.829, 9.257, 19.84], [4.164, 9.937, 19.84], [0.24, 12.656, 19.84], [-1.134, 10.616, 19.84], [2.202, 11.296, 19.84], [-1.722, 14.015, 19.84], [-3.096, 11.976, 19.84], [-3.684, 15.374, 19.84], [-0.349, 16.054, 19.84], [-5.646, 16.734, 19.84], [-2.311, 17.413, 19.84], [6.421, 6.878, 21.621], [5.047, 4.839, 21.621], [3.674, 2.8, 21.621], [4.459, 8.237, 21.621], [3.085, 6.198, 21.621], [2.496, 9.597, 21.621], [1.123, 7.558, 21.621], [1.908, 12.995, 21.621], [0.534, 10.956, 21.621], [-0.839, 8.917, 21.621], [-0.054, 14.355, 21.621], [-1.428, 12.316, 21.621], [-2.016, 15.714, 21.621], [-3.39, 13.675, 21.621], [-3.979, 17.074, 21.621], [-5.352, 15.034, 21.621]]}, "work_of_adhesion_is_capped": "The calculated work to part is larger than the metal's own work of cohesion, so the work of adhesion is the latter. The work to part is the interface's, and a margin of under about 0.1 J/m² doesn't settle which would break first.", "run_times": ["search of a film's placings with PET-MAD (163 atoms): 106 s on 16 vCPUs (AMD EPYC).", "r²SCAN+rVV10 relaxation of a slab, 5 runs (64 to 163 atoms): 56 to 570 s each on 16 vCPUs (AMD EPYC, Intel Xeon)."]}